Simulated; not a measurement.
{"formula": "C11H10N4O3S2", "space_group": "P-1", "property": "electric field gradients and quadrupole couplings", "method": {"name": "r²SCAN+rVV10", "program": "dft", "known_error": "In our tests on 74 crystals, 83 quadrupole couplings of various elements lay typically 10% from the measured ones, and within 25% four times in five, though small ones can be far off."}, "notes": ["The gradients are for atoms at rest. Vzz is the tensor's principal value of largest size. A coupling is the size of eQVzz/h, for the isotope's tabulated quadrupole moment Q (Stone, IAEA, INDC(NDS)-0833, 2021). A site's number counts its element's sites in the structure's order.", "Our tests had no ²H, and no ¹⁴N in a molecule. Where water or a CH₃, NH₃ or NH₄ group turns, a measured coupling is an average, and can be far smaller.", "The remaining notes are on the crystal's structure and ground state.", "In a crystal of molecules, the gap in r²SCAN+rVV10 was typically 35 to 45% narrower than by G₀W₀ in our tests."], "caution": "Some of these results are doubtful; see the notes after them.", "structure": {"cell": {"a": 7.005, "b": 8.427, "c": 10.959, "alpha": 97.98, "beta": 101.82, "gamma": 99.01}, "sites": [["C", "2i", 0.0127, 0.4141, 0.152], ["C", "2i", 0.2027, 0.355, 0.1406], ["C", "2i", 0.2182, 0.1664, 0.6089], ["C", "2i", 0.2362, 0.2202, 0.2155], ["C", "2i", 0.2395, 0.0615, 0.504], ["C", "2i", 0.2457, 0.098, 0.3844], ["C", "2i", 0.2598, 0.8952, 0.4959], ["C", "2i", 0.2735, 0.0817, 0.1441], ["C", "2i", 0.2716, 0.5889, 0.5384], ["C", "2i", 0.2898, 0.9436, 0.1944], ["C", "2i", 0.3832, 0.4917, 0.1707], ["H", "2i", 0.0245, 0.4625, 0.2513], ["H", "2i", 0.0074, 0.4867, 0.9005], ["H", "2i", 0.1153, 0.6857, 0.8807], ["H", "2i", 0.1492, 0.5451, 0.4557], ["H", "2i", 0.264, 0.5075, 0.6069], ["H", "2i", 0.3163, 0.8304, 0.1477], ["H", "2i", 0.3646, 0.5723, 0.1012], ["H", "2i", 0.3977, 0.5622, 0.2646], ["H", "2i", 0.4128, 0.5961, 0.5106], ["H", "2i", 0.5193, 0.4452, 0.1677], ["O", "2i", 0.1662, -0.0008, 0.8919], ["O", "2i", 0.1717, 0.2713, 0.0069], ["O", "2i", 0.4879, 0.182, 0.9914], ["N", "2i", 0.2006, 0.2526, 0.6965], ["N", "2i", 0.2271, 0.2323, 0.3347], ["N", "2i", 0.2718, 0.9535, 0.3148], ["N", "2i", 0.2806, 0.8307, 0.3822], ["S", "2i", 0.2522, 0.7859, 0.6171], ["S", "2i", 0.285, 0.1226, 0.9933]], "relaxed_in": "r²SCAN+rVV10", "starting_structure": "a measured one from the Crystallography Open Database"}, "values": {"sites": {"C1": {"Vzz_1e21_V_per_m2": 1.33, "asymmetry": 0.17}, "C2": {"Vzz_1e21_V_per_m2": 5.21, "asymmetry": 0.18}, "C3": {"Vzz_1e21_V_per_m2": -3.28, "asymmetry": 0.03}, "C4": {"Vzz_1e21_V_per_m2": 2.99, "asymmetry": 0.34}, "C5": {"Vzz_1e21_V_per_m2": 1.28, "asymmetry": 0.84}, "C6": {"Vzz_1e21_V_per_m2": -2.34, "asymmetry": 0.37}, "C7": {"Vzz_1e21_V_per_m2": 1.56, "asymmetry": 0.44}, "C8": {"Vzz_1e21_V_per_m2": -1.25, "asymmetry": 0.52}, "C9": {"Vzz_1e21_V_per_m2": 3.0, "asymmetry": 0.04}, "C10": {"Vzz_1e21_V_per_m2": -3.35, "asymmetry": 0.57}, "C11": {"Vzz_1e21_V_per_m2": 1.22, "asymmetry": 0.08}, "H1": {"Vzz_1e21_V_per_m2": 2.84, "asymmetry": 0.04, "isotope": "2H", "quadrupole_coupling_size_MHz": 0.196, "highest_NQR_line_MHz": 0.149}, "H2": {"Vzz_1e21_V_per_m2": 2.81, "asymmetry": 0.03, "isotope": "2H", "quadrupole_coupling_size_MHz": 0.194, "highest_NQR_line_MHz": 0.147}, "H3": {"Vzz_1e21_V_per_m2": 2.74, "asymmetry": 0.03, "isotope": "2H", "quadrupole_coupling_size_MHz": 0.189, "highest_NQR_line_MHz": 0.144}, "H4": {"Vzz_1e21_V_per_m2": 2.85, "asymmetry": 0.03, "isotope": "2H", "quadrupole_coupling_size_MHz": 0.197, "highest_NQR_line_MHz": 0.149}, "H5": {"Vzz_1e21_V_per_m2": 2.74, "asymmetry": 0.04, "isotope": "2H", "quadrupole_coupling_size_MHz": 0.189, "highest_NQR_line_MHz": 0.144}, "H6": {"Vzz_1e21_V_per_m2": 2.81, "asymmetry": 0.07, "isotope": "2H", "quadrupole_coupling_size_MHz": 0.194, "highest_NQR_line_MHz": 0.149}, "H7": {"Vzz_1e21_V_per_m2": 2.78, "asymmetry": 0.02, "isotope": "2H", "quadrupole_coupling_size_MHz": 0.192, "highest_NQR_line_MHz": 0.145}, "H8": {"Vzz_1e21_V_per_m2": 2.76, "asymmetry": 0.03, "isotope": "2H", "quadrupole_coupling_size_MHz": 0.191, "highest_NQR_line_MHz": 0.145}, "H9": {"Vzz_1e21_V_per_m2": 2.81, "asymmetry": 0.04, "isotope": "2H", "quadrupole_coupling_size_MHz": 0.194, "highest_NQR_line_MHz": 0.148}, "H10": {"Vzz_1e21_V_per_m2": 2.79, "asymmetry": 0.03, "isotope": "2H", "quadrupole_coupling_size_MHz": 0.193, "highest_NQR_line_MHz": 0.146}, "O1": {"Vzz_1e21_V_per_m2": 11.9, "asymmetry": 0.25, "isotope": "17O", "quadrupole_coupling_size_MHz": 7.35, "highest_NQR_line_MHz": 2.18}, "O2": {"Vzz_1e21_V_per_m2": 16.4, "asymmetry": 1.0, "isotope": "17O", "quadrupole_coupling_size_MHz": 10.2, "highest_NQR_line_MHz": 2.69}, "O3": {"Vzz_1e21_V_per_m2": 11.7, "asymmetry": 0.09, "isotope": "17O", "quadrupole_coupling_size_MHz": 7.25, "highest_NQR_line_MHz": 2.17}, "N1": {"Vzz_1e21_V_per_m2": -8.0, "asymmetry": 0.36, "Vzz_axis": "towards a neighbouring C", "isotope": "14N", "quadrupole_coupling_size_MHz": 3.95, "highest_NQR_line_MHz": 3.32}, "N2": {"Vzz_1e21_V_per_m2": -8.68, "asymmetry": 0.04, "Vzz_axis": "at 54° to its shortest bond (to C)", "isotope": "14N", "quadrupole_coupling_size_MHz": 4.29, "highest_NQR_line_MHz": 3.26}, "N3": {"Vzz_1e21_V_per_m2": -4.31, "asymmetry": 0.81, "Vzz_axis": "at 90° to its shortest bond (to C)", "isotope": "14N", "quadrupole_coupling_size_MHz": 2.13, "highest_NQR_line_MHz": 2.03}, "N4": {"Vzz_1e21_V_per_m2": 9.51, "asymmetry": 0.57, "Vzz_axis": "at 55° to its shortest bond (to C)", "isotope": "14N", "quadrupole_coupling_size_MHz": 4.7, "highest_NQR_line_MHz": 4.2}, "S1": {"Vzz_1e21_V_per_m2": -22.1, "asymmetry": 0.87, "isotope": "33S", "quadrupole_coupling_size_MHz": 37.1, "highest_NQR_line_MHz": 20.8}, "S2": {"Vzz_1e21_V_per_m2": 6.34, "asymmetry": 0.31, "isotope": "33S", "quadrupole_coupling_size_MHz": 10.6, "highest_NQR_line_MHz": 5.41}}}, "ground_state": {"method": "r²SCAN+rVV10", "program": "dft", "energy_above_hull_meV_per_atom": 300, "magnetic_order": "none"}, "notes_on_the_results": {"notes": ["By Löwdin's projections, N1's p orbital along the axis of Vzz holds 1.49 electrons, and the two across it 1.11 each on average; N2's p orbital along the axis of Vzz holds 1.59 electrons, and the two across it 1.15 each on average; N4's p orbital along the axis of Vzz holds 0.95 electrons, and the two across it 1.42 each on average. These counts move charge from anions to cations, so they compare only between sites with like neighbours, and to about 0.03 electron. In our tests such counts followed large changes of a gradient, but not always those of about 10%.", "Where the asymmetry is near 1, Vzz's sign and axis say little.", "The remaining notes are on the crystal's structure and ground state.", "Its volume ends 7% smaller than in the measured structure from which it began. The calculation leaves out thermal and zero-point expansion."]}, "run_times": {"this_property": ["r²SCAN+rVV10 single point with electric field gradients (60 atoms, 72 k-points): 30 s on 16 vCPUs (AMD EPYC).", "r²SCAN+rVV10 single point (60 atoms, 72 k-points): 34 s on 16 vCPUs (AMD EPYC).", "Together these used 17 vCPU-minutes."]}}